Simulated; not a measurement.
{"formula": "Ca2LaNi4Ga2", "space_group": "C2/m", "property": "Bader charges", "method": {"name": "r²SCAN, with Bader's analysis of the density", "program": "our DFT code", "known_error": "In our tests on over 100 crystals, our DFT code's and VASP's mean charges of an element differed by 0.01 e in the median, and by about 0.3 e at most, in perchlorates, where our DFT code's match a calculation with all the electrons."}, "notes": ["Sites are numbered by element in the order of the structure's list, and are given only where an element's atoms differ by 0.05 e or more.", "A Bader charge is not an oxidation state: in a salt it's usually smaller, and in an alloy it also counts how the atoms share the space.", "Our own script averages the atoms' charges, and gives any maximum of the density on a bond between two like atoms of a non-metal or metalloid to those atoms.", "Electrons between the atoms, as in an electride, count as an atom's unless the density has a maximum there."], "structure": {"cell": {"a": 10.111, "b": 4.145, "c": 8.16, "beta": 100.44}, "sites": [["Ca", "4i", 0.374, 0, 0.6115], ["La", "2a", 0, 0, 0], ["Ni", "4i", 0.0867, 0, 0.6437], ["Ni", "4i", 0.2587, 0, 0.9148], ["Ga", "4i", 0.3232, 0, 0.2201]], "relaxed_in": "r²SCAN", "starting_structure": "a calculated one from the Open Quantum Materials Database"}, "values": {"mean_charges_e": {"Ca": 1.3, "La": 1.37, "Ni": -0.8, "Ga": -0.39}, "charges_of_unlike_sites_e": {"Ni1": -0.94, "Ni2": -0.66}, "mean_basin_volumes_Å3": {"Ca": 14.2, "La": 23.6, "Ni": 18.9, "Ga": 20.4}}, "ground_state": {"method": "r²SCAN", "program": "our DFT code", "energy_above_hull_meV_per_atom": 7, "magnetic_order": "none"}, "run_times": {"this_property": ["Our DFT code, r²SCAN single point with Bader charges (9 atoms, 576 k-points): 22 s on 16 vCPUs (AMD EPYC)."]}}